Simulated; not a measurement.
{"formula": "MgAl2TiO6", "space_group": "R3", "property": "point defect", "of": {"defect": "Al on Ti's site"}, "method": {"name": "r²SCAN supercell at one k-point, searched from several starting structures in PBEsol, relaxed in VASP, given its energies by single points in our DFT code, corrected for its size, and set against HSE06's band edges", "program": "VASP 6.6.1 for the supercells' structures, with our DFT code for their energies, our DFT code for the band edges and the permittivity, and pydefect 0.10.1 for the correction", "known_error": "This sort of defect wasn't checked systematically, but donors' levels deeper than 0.1 eV were 0.4 eV from measured ones on average, and anion vacancies' 0.6 eV, and localised holes were up to 0.8 eV too deep; formation energies were 0.5 eV off for Schottky and Frenkel pairs, nearly all in halides, and a like calculation of neutral oxygen vacancies was 0.8 eV off. All those tests but the oxygen vacancies' had VASP's energies for the supercells, and not our DFT code's. The cells weren't relaxed again in our DFT code, which would usually change the energies only slightly. A capture's relaxation and emission peak are more sensitive to that."}, "notes": ["Charges from +3 to −1 were calculated, in a supercell of 80 atoms whose images lie 9.8 Å apart. There, at one mean-value k-point, away from Γ, VASP relaxed 21 defect structures with PBEsol, and then, with r²SCAN, the best at each charge that the defect held. A relaxation stops, often at its first step in the second functional, once it is predicted to gain under 4 meV more in the first or 8 meV in the second, and that gain is counted. One that runs out of steps may have up to 50 meV left. The size correction (after Kumagai and Oba) uses a static permittivity of 13.8 to 15.0 by axis.", "Its structure at a charge of +1 isn't described here, and may differ by bonds that are broken or made. Only the nearest neighbours are listed, so longer bonds may be left out. In such a compound of Ti, HSE06's gap may be too wide as well as too narrow, and the levels' depths err with it. The edges' error also passes into the formation energies of charged states, and of those with a shallow or localised carrier.", "The remaining notes are on the crystal's structure and ground state.", "In a wide-gap oxide of Ti, V, Nb, Ta, Mo or W, the gap in r²SCAN is typically 0 to 15% below the measured edge of absorption, by our tests."], "caution": "Some of these results are doubtful; see the notes after them.", "structure": {"cell": {"a": 4.918, "c": 13.263}, "sites": [["Mg", "3a", 0, 0, 0], ["Al", "3a", 0, 0, 0.2132], ["Al", "3a", 0, 0, 0.7088], ["Ti", "3a", 0, 0, 0.5036], ["O", "9b", 0.03, 0.3474, 0.7814], ["O", "9b", 0.0552, 0.7004, 0.2782]], "relaxed_in": "r²SCAN", "starting_structure": "a calculated one from the Alexandria database"}, "values": {"host_band_gap_eV": 5.24, "stable_charges": null, "transition_levels": [{"charges": "+2/+1", "above_valence_band_eV": null, "below_conduction_band_eV": null}, {"charges": "+1/0", "above_valence_band_eV": null, "below_conduction_band_eV": null}, {"charges": "0/-1", "above_valence_band_eV": 1.41, "below_conduction_band_eV": 3.83, "kind": "hole localised at the defect"}], "formation_energy_with_fermi_level_at_valence_band_top_eV": {"+2": null, "+1": null, "0": 1.59, "-1": 2.99}, "formation_energy_with_fermi_level_in_mid_gap_eV": 0.37, "growth_for_these_energies": {"favours_the_defect": "most", "chemical_potentials_from_elements_at_0_K_eV": {"Al": -6.62, "Ti": -7.78}, "in_equilibrium_with": ["the phases into which the crystal would decompose, in its place", "O₂ gas at 1000 K and 1 bar", "solid MgAl₂O₄ from the Materials Project", "solid MgTi₂O₅ from the Materials Project"]}, "opposite_growth": {"chemical_potentials_from_elements_at_0_K_eV": {"Al": -2.57, "Ti": -2.38}, "in_equilibrium_with": ["the phases into which the crystal would decompose, in its place", "solid Al₂O₃ from the Materials Project", "solid MgAl₂O₄ from the Materials Project", "solid MgTi₂O₅ from the Materials Project", "solid Mg₁₁Ti₂₅O₆₀ from the Materials Project"], "adds_to_formation_energy_eV": 1.35}, "unpaired_electrons": {"+2": null, "+1": 0, "0": 1, "-1": 0}, "capture_of_a_carrier": {"charge_before": 0, "captures": "electron", "zero_phonon_line_eV": 3.83, "relaxation_energy_eV": 1.37, "mean_phonon_energy_meV": 69, "huang_rhys_factor": 19.9, "classical_barrier_to_nonradiative_capture_eV": 1.11, "emission_peak_if_radiative_eV": 2.47, "emission_width_at_300_K_eV": 0.77}}, "ground_state": {"method": "r²SCAN", "program": "our DFT code", "energy_above_hull_meV_per_atom": 46, "magnetic_order": "none"}, "notes_on_the_results": {"notes": ["Aligned by the mean electrostatic potential, HSE06's valence-band top lies 0.80 eV below r²SCAN's, and its conduction-band bottom 0.55 eV above r²SCAN's, whose gap is 3.89 eV with the supercell's settings. Unless it is said below, a deep level stays put while those edges move, so its depth changes by that edge's shift.", "The formation energies and levels are from single points in our DFT code with r²SCAN, at the same k-point, on the structures that VASP relaxed: the perfect cell's and the defect's at charges of +2, +1, 0 and −1, and also as the trapped hole distorts it. The elements' energies are our DFT code's too, as the chemical potentials are. The structures, the spins, the orbitals that decide which states count and the relaxation that follows a capture are VASP's. So are r²SCAN's own gap and band edges above, and the energy by which the perfect crystal traps a carrier, which therefore compares only roughly with the energies here. Any other structure's energy is VASP's, plus the two codes' difference at the nearest of those charges.", "At the level (0/−1) the hole is localised on a single O (one with 3 Al and 1 Mg neighbours). Its energy is taken from the orbital that it empties, in the distorted cell with that orbital filled, since r²SCAN would spread it out, and moves with the valence-band top from r²SCAN to HSE06.", "At a charge of −1, it has 6 O at 1.91 to 1.98 Å, where Ti had 6 O at 1.90 to 2.04 Å. At a charge of +2, with one unpaired electron and 77% of the atoms' spin on two O, it has 6 O at 1.76 to 1.98 Å, where Ti had 6 O at 1.90 to 2.04 Å, and lies 0.3 Å off the site, and 2 O atoms have moved 0.7 Å off their sites, and two O have formed a bond of 1.52 Å. At a charge of 0 the defect has the localised hole. 71% of its orbital is on one O, with 14% on another O nearby. The first O's 3 bonds to Al, of 1.86 to 1.96 Å, lengthen by between 0.03 and 0.16 Å, and its bond to Mg, of 2.13 Å, lengthens by 0.28 Å. The O moves 0.18 Å relative to those neighbours.", "These energies put the crystal 46 meV per atom above its competing phases of other formulas, so it is taken as level with them, which narrows the chemical potentials' range or fixes them.", "At a charge of 0 the defect can capture an electron from the conduction-band bottom, which frees 3.83 eV. The atoms then move, by 1.7 amu^½ Å in mass-weighted distance, and give 1.37 eV to phonons, so the emission peaks at 2.47 eV. Of that relaxation, 0.42 eV is the correction for the cell's size, mostly for the ions' polarisation beyond it. The motion and its forces are only those within the cell. By the forces that set off that motion, the phonons' mean energy is 69 meV, and so the Huang–Rhys factor is 20. That makes the band 0.72 eV wide at half its height in the cold, and 0.77 eV at 300 K. The two states' parabolas cross 1.1 eV up, which is the classical barrier to capture without light. Any error in HSE06's gap passes into these energies. Stiff modes rule the phonons' mean energy, so the Huang–Rhys factor is a lower bound. The electron is taken from its band's edge, though by this method it first traps itself in this crystal, by 0.86 eV, which would lower the zero-phonon line by as much. In our tests in GaN, this method's emission peaks were 0.15 to 0.9 eV too low.", "The closed shell at a charge of +1 came out unstable beside a stable open one, from whose structure it wasn't started. So a lower form or spin of it may have been missed, and its energy and levels aren't settled. By this method a hole also traps itself in the perfect crystal, by 0.71 eV, so no more than the rest of its depth binds it to the defect.", "These numbers aren't settled, and are only for information. With the Fermi level at the valence-band top, the formation energy came out at 1.64 eV at a charge of +1.", "O₂ is taken as no richer than at 1000 K and 1 bar, and all else is at 0 K. With the Fermi level less than 2.25 eV below the conduction-band bottom its energy is below zero, so it would form until it had pushed the Fermi level back.", "With two or more holes, this defect may have a lower structure than the search found, since two O atoms can then bond, and not every pair was tried. So the values that this is likeliest to change aren't given, and the others are for the structures that were found."]}, "run_times": {"this_property": ["Our DFT code, r²SCAN single point (10 atoms, 100 k-points): 6 s on 4 vCPUs (Intel Xeon).", "Our DFT code, HSE06 single point with band energies (10 atoms, 4×4×4 k-mesh, bands at 2 k-points): 18 s on 16 vCPUs (Intel Xeon).", "Our DFT code, r²SCAN single point with band energies (10 atoms, 6×6×6 k-mesh, bands at 4 k-points): 11 s on 4 vCPUs (Intel Xeon).", "Our DFT code, r²SCAN DFPT Γ-point phonons, permittivity and Born charges with their ground state (10 atoms, 100 k-points, further k-points of its own for the field's response): 15 s on 16 vCPUs (Intel Xeon).", "pydefect, finite-size charge corrections, 28 runs: 2 to 4 s each on 4 vCPUs, summing to 69 s.", "Our DFT code, r²SCAN single point, 6 runs (80 atoms, 1 k-point): from 35 s (charged cell) to 1.9 min (spin-polarised) on 4 vCPUs (Intel Xeon), summing to 5.6 min.", "Our DFT code, r²SCAN single point with band energies (10 atoms, 6×6×6 k-mesh, bands at 18 k-points): 7 s on 4 vCPUs (Intel Xeon).", "Its runs, timed or not, include those on the perfect crystal, and any on an element, but not those behind its hull of competing phases."]}}